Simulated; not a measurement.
{"step": "HCOOH* → HCO* + OH*", "covered_by": "Br*, 7 in the cell, or 6.3 a nm²", "face": "Mo(321)", "about": "Part of a network of reactions for the thermal atomic layer deposition of Mo on itself. The slab was cut from the crystal at rev-vdW-DF2's lattice (a = 3.149 Å), and is 8.2 Å thick, with its lowest 45% of atoms held. It has narrow (110) terraces, between close-packed steps. In rev-vdW-DF2's tests of this slab with Cl, CO and an adatom, a finer k-mesh than the energies' moved an energy of adsorption by up to 0.02 eV (0.9%), a wider cell (where the site was the same) by 0.010 eV (0.5%), and more held layers by 0.007 eV (0.4%), where the percentages are of those energies' mean size.", "method": "Plane-wave PAW DFT in our DFT code. rev-vdW-DF2 made the structures and vibrations, from starts that learned potentials proposed, and r²SCAN+rVV10, optB88-vdW and RPBE are single points on those structures. optB88-vdW is close kin to rev-vdW-DF2, so their agreement shows little. RPBE has no dispersion, so it binds large fragments too weakly, to the slab and to each other. A star marks what is adsorbed. Energies are electronic, with no zero-point energy unless they say so. PET-MAD ran with D3 dispersion. The slab is Mo66, with its lowest 30 atoms held, in a cell of 1.11 nm² by 25 Å, with a dipole correction. Its k-mesh is 2×2 shifted for structures and 3×3 for energies, which are extrapolated from a Gaussian smearing of 0.2 eV. Each energy had a search for lower electronic states. rev-vdW-DF2's also tested for a magnet, and the other methods have spin only where it found one. In a bond or a structure the slab's atoms are marked (s) and the layer's (l), and z is from the slab's highest atom under the layer alone. Atoms count as bonded within 1.22 times the sum of their covalent radii plus 0.1 Å, and hollows of different stacking aren't told apart. Wavenumbers are with the slab held still, so by the reduced mass the stretch of a bond to one of its atoms is too low, by up to about half where that atom is much the lighter. The layer is held still too, so the stretch of a heavy atom's bond to one of its light atoms can be several times too low. The layer's copies are spectators, and whatever the equation names is added to them. Every structure has that same count, which stay whole on the slab but are arranged anew, and its energy is taken against the layer alone, as its own search arranged it, which needn't be the lowest way. What is added can squeeze the spectators into the rest of a small cell, which can cost more than on a wide face at this coverage. Only a metal atom that is added, bare or in a complex, may bond to spectators, and not if one of its ligands is their like. Any other bond to one counts as another species, and so as another step. Whether such a layer would form, or last at a process's temperature, isn't tested here. Each reactant and product is at its lowest found, in a cell of its own with the whole layer.", "the_layer_alone_in_rev-vdW-DF2": {"copies_by_their_bonds": {"Br to 3 Mo": 4, "Br to 2 Mo": 3}}, "search": "The learned potential PET-MAD began 18 scans and 40 guesses with the bonds half made, tried tops in 64 further arrangements of the spectators, and refined the lowest. DFT tried 3 of its lowest paths, and a lower one may exist. Moves between sites, of the spectators too, are taken to be faster than the step.", "known_errors": ["Against 15 barriers of small molecules on Ru, Rh, Ir and NiAl, derived from measurements (three are those of functionals that match molecular beams, one of them RPBE), the mean absolute error was 0.41 eV (46% of the mean size) in rev-vdW-DF2, 0.50 (55%) in r²SCAN+rVV10, 0.35 (39%) in optB88-vdW and 0.16 (18%) in RPBE. On average rev-vdW-DF2 put the 7 from the gas 0.56 eV (77%) too low, the 5 splittings on the surface 0.29 eV (31%) too low and the 3 recombinations 0.28 eV (22%) too high. In rev-vdW-DF2, 29 differences between them of over 0.2 eV (0.87 on average) were 58% off, and 86% had the right sign. So rev-vdW-DF2 missed our pass mark (0.2 eV and 25%, with differences under 50% off and 85% right in sign). RPBE met it. Trends between faces are barely tested. No measured case had a halogen, a precursor or a large ligand, or was on Mo or a silicide.", "That check is of clean faces. Among spectators only two values were checked, water's binding among O on Ru and CO's barrier to burning among O on Rh (with 0.44 of a layer, against the measured 0.5), and the mean absolute error was 0.18 eV (20% of the mean size) in rev-vdW-DF2, 0.33 (37%) in r²SCAN+rVV10, 0.18 (21%) in optB88-vdW and 0.27 (30%) in RPBE. These are too few for a pass.", "A lower arrangement may exist. A fragment that is no step's reactant has seldom had such a start.", "Of 161 random states and tops on covered faces, a search twice as long from another seed found one lower by over 0.1 eV for 29 (18%), by 1.12 eV at most, and only a higher one for 25. It found one for 1 of the 2 that had none.", "In 14 random cases with no spin in the narrower cells, VASP's r²SCAN+rVV10 gave the saddles' heights over their two ends within 0.008 eV of this program's on average (1.0% of their mean size), and 0.04 eV at worst."], "outcome": "The top is a saddle that was converged on DFT's forces, with a negative curvature along its mode. DFT relaxations from its two sides gave the structures before and after it. Those could stop at 0.05 eV/Å, so either may be a shelf and no true minimum.", "top_above_the_reactants_eV": {"covered": {"rev-vdW-DF2": 0.23, "r²SCAN+rVV10": 0.23, "optB88-vdW": 0.22, "RPBE": 0.36, "range": "0.14 eV, 54% of their mean size (0.01 eV without RPBE)"}, "clean": {"rev-vdW-DF2": 0.24, "r²SCAN+rVV10": 0.25, "optB88-vdW": 0.22, "RPBE": 0.52}}, "top_above_the_free_molecule_eV": {"covered": {"rev-vdW-DF2": -0.67, "r²SCAN+rVV10": -0.99, "optB88-vdW": -0.65, "RPBE": 0.78, "range": "1.77 eV, 229% of their mean size (0.34 eV without RPBE)", "signs": "differ, but only by RPBE's"}, "clean": {"rev-vdW-DF2": -1.52, "r²SCAN+rVV10": -1.8, "optB88-vdW": -1.54, "RPBE": -0.54}}, "top_above_the_products_eV": {"covered": {"rev-vdW-DF2": 1.8, "r²SCAN+rVV10": 1.86, "optB88-vdW": 1.79, "RPBE": 1.98, "range": "0.19 eV, 10% of their mean size (0.07 eV without RPBE)"}, "clean": {"rev-vdW-DF2": 2.06, "r²SCAN+rVV10": 2.23, "optB88-vdW": 2.06, "RPBE": 2.16}}, "reaction_energy_eV": {"covered": {"rev-vdW-DF2": -1.57, "r²SCAN+rVV10": -1.63, "optB88-vdW": -1.57, "RPBE": -1.62, "range": "0.06 eV, 4% of their mean size (0.06 eV without RPBE)", "signs": "agree"}, "clean": {"rev-vdW-DF2": -1.83, "r²SCAN+rVV10": -1.98, "optB88-vdW": -1.85, "RPBE": -1.63}}, "rise_of_the_top_from_the_clean_face_eV": {"rev-vdW-DF2": 0.85, "r²SCAN+rVV10": 0.81, "optB88-vdW": 0.89, "RPBE": 1.32, "range": "0.51 eV, 53% of their mean size (0.08 eV without RPBE)", "signs": "agree"}, "rates": {"about": "By transition-state theory, at kT/h over the highest in free energy of the top and the two sides, with no tunnelling, diffusion or count of equivalent paths. Where two fragments meet, a constant is per site, and is to be multiplied by both coverages. The adsorbate's atoms vibrate harmonically on a rigid slab, with imaginary modes and those under 50 cm⁻¹ raised to that, which understates the entropy of what is loosely bound. They leave out the layer's own vibrations and the entropy of its arrangements.", "°C": [200, 300, 400], "forward": {"rev-vdW-DF2_zero_point_change_to_the_top_eV": -0.02, "rev-vdW-DF2_prefactor_over_the_top_at_300_°C_per_s": "5.0e+12", "log10_rate_constant_per_s": {"rev-vdW-DF2": [10.4, 10.9, 11.2], "r²SCAN+rVV10": [10.5, 10.9, 11.2], "optB88-vdW": [10.6, 11.0, 11.3], "RPBE": [9.1, 9.7, 10.2], "range": [1.5, 1.3, 1.1], "range_without_RPBE": [0.2, 0.1, 0.1]}}, "backward": {"rev-vdW-DF2_zero_point_change_to_the_top_eV": 0.02, "rev-vdW-DF2_prefactor_over_the_top_at_300_°C_per_s": "3.4e+12", "log10_rate_constant_per_s": {"rev-vdW-DF2": [-6.8, -3.5, -1.1], "r²SCAN+rVV10": [-7.5, -4.0, -1.5], "optB88-vdW": [-6.7, -3.4, -1.0], "RPBE": [-8.7, -5.0, -2.4], "range": [2.0, 1.6, 1.4], "range_without_RPBE": [0.8, 0.6, 0.5]}}, "from_the_gas": {"about": "Of an ideal gas that is trapped at every collision, and then either leaves or takes this step, on 15 sites a nm². It assumes a free way to where the path begins, which may be a ready hole in the layer, so the real chance may be orders of magnitude lower.", "collisions_per_site_and_s_at_10_Pa": [12000.0, 11000.0, 10000.0], "log10_chance_per_collision_if_the_way_in_is_free": {"rev-vdW-DF2": [0.0, -0.1, -0.3], "r²SCAN+rVV10": [0.0, 0.0, 0.0], "optB88-vdW": [0.0, -0.1, -0.4], "RPBE": [-13.5, -12.0, -10.9], "range": [13.5, 12.0, 10.9], "range_without_RPBE": [0.0, 0.1, 0.4]}}}, "in_rev-vdW-DF2": {"apart": {"HCOOH*": "O to 3 Mo; C to 2 Mo; O to 1 Mo", "HCO*": "C to 3 Mo; O to 2 Mo", "OH*": "O to 2 Mo"}, "along_the_path": {"before": {"eV_against_the_top_on_the_structures_mesh": -0.01, "parting_C2–O4_Å": 1.56, "bonded": "O to 2 Mo (×2); C to 3 Mo"}, "top": {"eV_against_the_top_on_the_structures_mesh": 0.0, "parting_C2–O4_Å": 1.69, "bonded": "O to 2 Mo (×2); C to 3 Mo"}, "after": {"eV_against_the_top_on_the_structures_mesh": -0.82, "parting_C2–O4_Å": 2.85, "bonded": "O to 2 Mo; C to 3 Mo; O to 3 Mo"}}, "at_the_top": {"bonds_to_the_slab_Å": {"O1–Mo(s)": [2.1, 2.15], "C2–Mo(s)": [2.25, 2.57, 2.64], "O4–Mo(s)": [2.24, 2.32]}, "own_bonds_Å": {"O1–C2": 1.38, "C2–H3": 1.1, "C2–O4": 1.69, "O4–H5": 0.99}, "bader_charge_e": -1.11, "bader_charges_e": {"O1": -1.09, "C2": 0.41, "H3": 0.06, "O4": -1.06, "H5": 0.56}, "work_function_eV": {"the_layer_alone": 4.72, "with_it": 4.69}, "wavenumbers_cm-1": "251i 204 248 310 365 384 496 522 578 902 978 1093 1246 2943 3405", "to_the_nearest_spectators_Å": ["H3–Br(l) 2.74", "O1–Br(l) 3.02", "O1–Br(l) 3.14"], "structure_Å": "O1 0.00 0.00 1.34; C2 0.76 0.96 0.70; H3 0.99 1.77 1.40; O4 2.30 0.27 0.51; H5 2.72 -0.04 1.35; Mo(s) -1.67 0.42 0.05; Mo(s) 0.34 -1.55 -0.04; Mo(s) 0.32 1.17 -1.51; Mo(s) 2.37 -0.75 -1.57; Mo(s) 3.32 1.77 -0.81; Br(l) 0.57 4.47 1.54; Br(l) -2.29 1.80 2.17; Br(l) 1.53 -2.60 2.20"}}, "notes": ["In RPBE the reactant lies above the free molecule at this structure, so barriers and rates from that state mean little there."], "doubts": ["The barrier to getting through the layer from the gas has no estimate here, and may be what limits this step."], "run_times": ["a search for a fragment's layers with the learned potential PET-MAD (80 atoms): 1,200 s on 16 vCPUs (AMD EPYC).", "anneals by molecular dynamics, and relaxations with a learned potential, and not DFT (73 atoms): 96 s on one shared H100.", "relaxations with a learned potential, and not DFT (73 atoms): 1 s on one shared H100.", "rev-vdW-DF2 relaxation of a slab in our DFT code, 4 runs (73 atoms): 66 to 90 s each on 16 vCPUs (AMD EPYC).", "rev-vdW-DF2 single point on a slab in our DFT code, with a search for lower electronic states, 3 runs (73 to 78 atoms): 28 to 418 s each on 16 vCPUs (AMD EPYC).", "a search for a fragment's poses with the learned potential PET-MAD (71 atoms): 361 s on 16 vCPUs (Intel Xeon).", "a search for a step's saddles with the learned potential PET-MAD, 2 runs (71 to 78 atoms): 529 to 585 s each on 16 vCPUs (AMD EPYC).", "a search for a fragment's poses among spectators with the learned potential PET-MAD (78 atoms): 412 s on 16 vCPUs (AMD EPYC).", "rev-vdW-DF2 search for a saddle and its ends in our DFT code, with the learned potential PET-MAD choosing the steps (78 atoms): 1,233 s on 16 vCPUs (AMD EPYC).", "r²SCAN+rVV10 single point on a slab in our DFT code, with a search for lower electronic states, 2 runs (73 to 78 atoms): 178 to 186 s each on 16 vCPUs (AMD EPYC).", "optB88-vdW single point on a slab in our DFT code, with a search for lower electronic states, 2 runs (73 to 78 atoms): 58 to 208 s each on 16 vCPUs (AMD EPYC, Intel Xeon).", "RPBE single point on a slab in our DFT code, with a search for lower electronic states, 2 runs (73 to 78 atoms): 46 to 48 s each on 16 vCPUs (AMD EPYC).", "rev-vdW-DF2 force constants of an adsorbate by finite differences in our DFT code (78 atoms): 496 s on 16 vCPUs (AMD EPYC)."]}